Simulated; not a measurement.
{"formula": "CsPdCl3", "space_group": "Pm-3m", "property": "relaxed structure and formation energy", "method": {"name": "r²SCAN+rVV10", "program": "dft"}, "notes": ["A learned potential took the relaxation's first steps, and DFT finished it. No distortion of lower symmetry was looked for, except any that an order of spins or orbitals brings, so the crystal may be unstable against one.", "The hull is built from a list of measured and predicted phases of these elements, in the same method. Most of those were relaxed by a learned potential and then loosely by DFT, which in a few left the potential's cell as it was.", "In our tests the cohesive energies of 22 transition metals missed by 0.4 eV per atom on average, and a compound carries its elements' errors in proportion.", "The formation energy is relative to bcc Cs, fcc Pd (ferromagnetic in r²SCAN+rVV10, unlike the real metal; the moments lower that metal by about 10 meV per Pd atom) and Cl₂ molecules.", "The relaxed crystal is itself among the listed phases, one from the Materials Project.", "Its gap is called direct or indirect in the zone of the magnetic cell, which is twice as large as the crystal's primitive cell and folds its bands.", "Without a U, the gap in r²SCAN+rVV10 of a compound with moments on an open d shell can be several times too narrow.", "r²SCAN+rVV10 can choose the wrong magnetic order, or give one to a crystal that really has none."], "structure": {"cell": {"a": 4.995}, "sites": [["Cs", "1a", 0, 0, 0], ["Pd", "1b", 0.5, 0.5, 0.5], ["Cl", "3c", 0, 0.5, 0.5]], "relaxed_in": "r²SCAN+rVV10", "before_relaxation": {"source": "a calculated one from the Open Quantum Materials Database", "space_group": "Pm-3m", "cell": {"a": 5.042}, "sites": [["Cs", "1a", 0, 0, 0], ["Pd", "1b", 0.5, 0.5, 0.5], ["Cl", "3c", 0, 0.5, 0.5]]}}, "values": {"formation_energy_eV_per_atom": -1.44, "energy_above_hull_meV_per_atom": 0, "cohesive_energy_eV_per_atom": 3.27, "band_gap_eV": 0.34, "gap_is_direct": false, "least_direct_gap_eV": 0.99, "density_g_per_cm3": 4.6, "volume_Å3_per_atom": 24.93, "magnetic_order": "antiferromagnetic", "kind_of_order_is_decided_in_this_method": true, "net_moment_μB_per_formula_unit": 0.0, "dimensions_of_bonding": 3, "is_polar": false, "nearest_neighbours_Å": {"Pd–Cl": 2.5, "Cs–Cl": 3.53}, "neighbours": {"Cs": "12 Cl at 3.53 Å [CsCl₁₂ cuboctahedron]", "Pd": "6 Cl at 2.50 Å [PdCl₆ octahedron]", "Cl": "2 Pd at 2.50 Å (180° apart) and 4 Cs at 3.53 Å"}, "lowest_mixture_of_other_formulas": [{"formula": "CsPd2Cl5", "space_group": "Pnma", "share_of_atoms": 0.533, "formation_energy_eV_per_atom": -1.142, "structure_is_from": "the Materials Project"}, {"formula": "Cs2PdCl4", "space_group": "P4/mmm", "share_of_atoms": 0.467, "formation_energy_eV_per_atom": -1.689, "structure_is_from": "the Materials Project"}], "energy_above_that_mixture_meV_per_atom": -43}, "notes_on_the_results": {"notes": ["Through its 6 Cl, Pd shares corners with 6 Pd (Pd–Cl–Pd 180°). That count leaves out Cs.", "Learned potentials relaxed some other structures of this formula and put them higher, and DFT didn't calculate them, so one may still be lower. The nearest are in space groups Ibam and P6_3/mmc, and are estimated to lie about 45 and 75 meV per atom higher."], "on_the_method": {"known_error": "On compounds with a large volume per atom in our tests, it missed measured formation enthalpies by 0.06 eV per atom and volumes by 1.7% on average. Its competing phases and elements may have used any of our builds. Put on one zero, their energies agreed within 0.13 meV per atom in nine of ten, but about one magnetic run in fifty ended in another state."}}, "run_times": {"relaxation_and_ground_state": ["The learned potential PET-MAD, first guess at the structure, which DFT may not use (5 atoms): 13 s on 4 vCPUs (AMD EPYC).", "r²SCAN+rVV10 single point, 10 runs: from 6 s (5 atoms, 256 k-points, light settings) to 20 s (10 atoms, 128 k-points, spin-polarised, light settings) on 4 vCPUs (Intel Xeon), summing to 1.9 min.", "r²SCAN+rVV10 relaxation, 2 runs (5 atoms, 500 k-points, 4 steps): 9 to 14 s each on 4 vCPUs (Intel Xeon).", "r²SCAN+rVV10 relaxation, 2 runs (spin-polarised): 5 s (10 atoms, 4×4×4 k-mesh, 4 steps) and 8 s (5 atoms, 500 k-points, 5 steps) on 16 vCPUs.", "r²SCAN+rVV10 single point with band energies, 4 runs (10 atoms, 6×6×6 k-mesh, spin-polarised): from 4 s (bands at 15 k-points) to 15 s (bands at 29 k-points) on 16 vCPUs, summing to 39 s.", "r²SCAN+rVV10 single point with band energies, 2 runs (10 atoms, 6×6×6 k-mesh, spin-polarised): 22 s (bands at 7 k-points) and 23 s (bands at 10 k-points) on 4 vCPUs (Intel Xeon).", "Together these used 27 vCPU-minutes."]}}